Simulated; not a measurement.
{"formula": "Mg3CdTe4", "space_group": "P-4m2", "property": "point defect", "of": {"defect": "Cd vacancy"}, "method": {"name": "HSE06 supercell at one k-point, with the atoms held where r²SCAN+rVV10 left them after a search in PBEsol, and corrected for its size", "program": "VASP 6.6.1, with our DFT code for the band gap and the permittivities, and pydefect 0.10.1 for the correction", "known_error": "This sort of defect wasn't checked systematically, but donors' levels deeper than 0.1 eV were 0.3 eV from measured ones on average, and anion vacancies' 0.5 eV; it binds localised holes less deeply than our study in r²SCAN, by up to 2 eV in the widest gaps."}, "notes": ["Charges from +4 to −2 were calculated, in a supercell of 48 atoms whose images lie 10.2 Å apart. There, at one mean-value k-point, away from Γ, VASP relaxed 41 defect structures with PBEsol, and then, with r²SCAN+rVV10, the best at each charge that the defect held. A relaxation stops, often at its first step in the second functional, once it is predicted to gain under 4 meV more in the first or 8 meV in the second, and that gain is counted. One that runs out of steps may have up to 50 meV left. The size correction (after Kumagai and Oba) uses a static permittivity of 7.8 to 7.9 by axis.", "At a charge of 0 or above, the vacancy's holes can bond the anions around it in many ways. So further starting structures brought those anions together, or moved one towards the empty site. The most promising new structures, if any, were also relaxed in r²SCAN+rVV10, and count where it finds them clearly lower. A still lower one isn't ruled out.", "The remaining notes are on the crystal's structure and ground state.", "The gap in r²SCAN+rVV10 is typically 20 to 30% too narrow, by our tests.", "With spin–orbit coupling a gap in r²SCAN+rVV10 is usually too narrow, so it needn't be nearer the real one than the gap without."], "caution": "Some of these results are doubtful; see the notes after them.", "structure": {"cell": {"a": 4.571, "c": 12.894}, "sites": [["Mg", "1a", 0, 0, 0], ["Mg", "2f", 0.5, 0.5, 0.2484], ["Cd", "1d", 0, 0, 0.5], ["Te", "2g", 0, 0.5, 0.1243], ["Te", "2g", 0, 0.5, 0.6285]], "relaxed_in": "r²SCAN+rVV10", "starting_structure": "a calculated one, made by putting other elements into a structure from the Materials Project or the Crystallography Open Database and relaxing it with the learned potential PET-OMat"}, "values": {"host_band_gap_eV": 2.77, "stable_charges": [2, 0, -1, -2], "further_charges_may_be_stable": true, "transition_levels": [{"charges": "+2/0", "above_valence_band_eV": 0.66, "below_conduction_band_eV": 2.11}, {"charges": "0/-1", "above_valence_band_eV": 1.0, "below_conduction_band_eV": 1.78}, {"charges": "-1/-2", "above_valence_band_eV": 1.12, "below_conduction_band_eV": 1.65}]}, "ground_state": {"method": "r²SCAN+rVV10", "program": "our DFT code", "energy_above_hull_meV_per_atom": 2, "magnetic_order": "none"}, "notes_on_the_results": {"notes": ["VASP then ran HSE06 on six of the defect's structures and on the perfect cell, with the atoms held. Those are the states that were stable in r²SCAN or might become so, and the hybrid hasn't tested any other charge. The valence-band top is the perfect cell's highest level, moved by r²SCAN's step from its k-point to the true top, and the gap of 2.8 eV is HSE06's by our DFT code. These values leave out spin–orbit coupling, which narrows the ground state's gap by 0.25 eV.", "As the Fermi level rises through the gap, the defect's charge goes from +2 to 0, then −1, then −2. (+2/0) lies 0.66 eV above the valence-band top and 2.11 eV below the conduction-band bottom. It takes more than one electron at once, and there the charge +1 lies at most 0.66 eV higher (which is what a free hole adds to the charge of 0), so the size of any negative U isn't known. (0/−1) lies 1.00 eV above the valence-band top and 1.78 eV below the conduction-band bottom. (−1/−2) lies 1.12 eV above the valence-band top and 1.65 eV below the conduction-band bottom.", "Counting from the valence-band top, the study from r²SCAN+rVV10's energies, in the same gap, has (+2/−1) unsettled at 0.50 eV; (−1/−2) at 1.45 eV. That study's energy at a charge of −1 isn't plain r²SCAN's, whose self-interaction tends to spread a carrier. The trapped hole's energy is taken from its orbital, as calculated in the same structure without that carrier.", "At a charge of −2, its 4 nearest Te (at first 2.82 Å away) move about 0.25 Å inwards. At a charge of −1, with one unpaired electron and 65% of the atoms' spin on one Te, its 4 nearest Te (at first 2.82 Å away) move by up to 0.2 Å outwards and 0.3 Å inwards. At a charge of 0, its 4 nearest Te (at first 2.82 Å away) move by 0.3 to 0.6 Å inwards, and two Te have formed a bond of 2.84 Å. At a charge of +2, one Te atom nearby moves 3.5 Å, into the empty site, and then has 3 Te at 2.93 Å.", "With self-interaction taken out, the study in r²SCAN traps a hole 1.45 eV from the valence-band top, at a charge of −1. Methods can differ by half an eV or more on such a carrier, even on one structure.", "At a charge of +2 it has in effect become Te on Cd's site beside a vacancy of Te. No barrier to that change was calculated, so a plain vacancy may persist, with other levels. Only the nearest neighbours are listed, so longer bonds may be left out.", "The charge −1 is stable by only 0.06 eV, which is within this method's error, so it may not be stable at all. HSE06 often makes so wide a gap too narrow, by a few tenths of an eV or, in the widest, by over 2 eV, so levels may lie further from one edge or both than is given, and one just inside the true gap may be missed."]}, "run_times": {"this_property": ["Our DFT code, r²SCAN single point, 2 runs (8 atoms): 7 s (32 k-points) and 13 s (128 k-points) on 4 vCPUs (Intel Xeon).", "Our DFT code, r²SCAN single point with band energies, 3 runs (8 atoms): from 9 s (32 k-points, bands at 3 k-points) to 15 s (147 k-points, bands at 4 k-points) on 4 vCPUs, summing to 38 s.", "Our DFT code, HSE06 single point with band energies (8 atoms, 36 k-points, bands at 2 k-points): 54 s on 16 vCPUs (AMD EPYC).", "Our DFT code, r²SCAN DFPT Γ-point phonons, permittivity and Born charges with their ground state (8 atoms, 72 k-points, further k-points of its own for the field's response): 49 s on 16 vCPUs (AMD EPYC).", "pydefect, finite-size charge corrections, 54 runs: 2 to 3 s each on 4 vCPUs, summing to 2.1 min.", "Its runs, timed or not, include those on the perfect crystal, and the semilocal search for the defect's structures."]}}